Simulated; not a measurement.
{"property": "XPS core-level shifts at a defect", "host": "silicon", "formula": "Si", "space_group": "Fd-3m", "defect": "As on a site of Si next to B on a site of Si", "symbol": "As_Si–B_Si(0)", "charge": 0, "series": ["Core-level shifts of As in silicon", "Core-level shifts of B in silicon", "Core-level shifts of the host's atoms around a guest on a site of Si next to B on a site of Si in silicon"], "method": "Every value is calculated by DFT, and not measured, in the plane-wave PAW program VASP 6.6.1. The cell has 216 sites, on a lattice from r²SCAN in our DFT code, with one mean-value k-point, a cutoff of 320 eV and the PAW files As_GW, B_GW and Si_GW. The start is the lowest state of this charge in an earlier search of many sites, shapes and spins, in r²SCAN and HSE06. Its relaxation is in the meta-GGA r²SCAN, as a closed shell. That state's bonds, charges and core levels are used to choose at most three atoms, within 5.5 Å of the defect. On that structure, r²SCAN, the screened hybrid HSE06 and the GGA PBEsol give each one's binding energy as the difference of two total energies (ΔSCF), without and with a whole core hole. Its electron leaves the cell, the valence electrons relax, and the atoms and the other core electrons are held. The hole has no spin, and there is no spin–orbit coupling. Such an energy holds a constant of the PAW file, so only its shift is given, from a reference in the same supercell. Our own code aligns each cell with the perfect one by its far atoms' core levels, and takes out the potential of a charged defect's images, as Kumagai and Oba's point charges (Phys. Rev. B 89, 195205) in the crystal's calculated static permittivity. The warm-ups start from neutral atoms' density, which in a charged cell draws a harmless warning from VASP's mixer (BRMIX).", "definitions": "A positive shift is to a higher binding energy. It's that between two peaks of one sample, with one Fermi level, in the limit of few defects. A defect that moves the Fermi level also moves all the peaks together, which isn't counted. A charged defect's own potential is counted, with no screening by free carriers or by a nearby defect of the other sign. The initial-state part is from the Kohn–Sham core level in the ground state, and the screening part is the rest, which is negative where the electrons screen the hole better than at the reference. The final state is the one that an SCF with a closed shell reached, and there are no satellites, widths or intensities. Few atoms lie beside a dilute defect, so a shift doesn't show that its peak could be seen. A small v is a vacancy.", "lab_check": "This method missed its lab check, whose mark was a mean miss of 25%. On 36 shifts of a host's atom with one or two known bonds changed, r²SCAN's mean miss was 0.63 eV, or 56% of the measured shifts' mean size (59% in HSE06 and 52% in PBEsol). Of the 34 that were measured at 0.3 eV or more, it gave 33 the right sign and 1 almost no shift, but it gave the smaller shift of Si–H in silicon the wrong sign. All are lines of O, C, Si, Ge or As, so no metal's line was checked, and none was measured at a lone defect in a bulk crystal. They are of the same bond at a surface, at an interface or in a film, where its strain, screening and charge differ. Our shift was too large in 13 of the 14 where our defect was charged (mostly O–H), and too small in 15 of the 22 where it was neutral. On 6 shifts between two forms of a guest, mostly in heavily doped or implanted samples, r²SCAN's mean miss was 2.55 eV (89%), with every sign right. Most of that miss is from two shifts in SiO₂ between forms of opposite charge, which it made about 2.5 times too large.", "known_error": "In our tests in r²SCAN, a cell about twice as large moved 35 shifts at 16 charged defects by a mean 0.02 eV (1.5% of their mean size) and at most 0.08, and 12 shifts at 6 neutral ones by a mean 0.04 eV (6%) and at most 0.15, at a deep defect in silicon. A cutoff of 600 eV with harder PAW files for the light elements moved 20 shifts by a mean 0.01 eV (0.7%). Like atoms' core levels in the perfect cells differ by up to 0.04 eV, and mostly by under 0.01, so a shift of under 0.1 eV means little. Searching 61 defects again, with three times the random moves, found a lower state at 7 of their 183 stable charges (4%).", "notes": ["With one k-point, atoms that should be alike beside a deep defect in silicon can differ in their places and shifts, and the most shifted of them is the one given. ", "This PAW file for As freezes the shallow 3d shell that holds the hole, which can put its shifts off, above all beside O or F. ", "In our test on one pair of gas molecules, the frozen core of this PAW file for B made the B 1s shift 7% larger than all-electron ΔSCF's in PySCF.", "In our tests on a few gas molecules, the frozen core of this PAW file for Si made Si 2p shifts about 10% larger than all-electron ΔSCF's in PySCF with bonds to F or Cl, and about 20% with bonds to O."], "lines": [{"line": "As 3d", "atom": "As1", "which": "the defect's own As", "neighbours_in_r²SCAN": "1 B at 2.19 Å and 3 Si at 2.44 Å", "against": "the line of As_Si(+1) in the same crystal", "shift_eV": {"r²SCAN": -0.38, "HSE06": -0.38, "PBEsol": -0.34}, "agreement_between_methods": "The three methods agree on the sign. They span 0.04 eV, or 11% of their mean size.", "parts_in_r²SCAN_eV": {"initial_state": -0.37, "screening": -0.01}, "alignment_and_images_included_in_r²SCAN_eV": -0.24, "reference_sites_in_r²SCAN": [{"neighbours": "4 Si at 2.42 Å"}]}, {"line": "B 1s", "atom": "B2", "which": "the defect's own B", "neighbours_in_r²SCAN": "3 Si at 2.09 Å and 1 As at 2.19 Å", "against": "the line of B_Si(-1) in the same crystal", "shift_eV": {"r²SCAN": 0.96, "HSE06": 0.99, "PBEsol": 0.89}, "agreement_between_methods": "The three methods agree on the sign. They span 0.10 eV, or 11% of their mean size.", "parts_in_r²SCAN_eV": {"initial_state": 0.98, "screening": -0.02}, "alignment_and_images_included_in_r²SCAN_eV": 0.22, "reference_sites_in_r²SCAN": [{"neighbours": "4 Si at 2.08 Å"}]}, {"line": "Si 2p", "atom": "Si7", "which": "the Si whose bonds the defect changes most, or one of several such, which is on or near a site of its own, 2.4 Å from the nearest part of the defect", "neighbours_in_r²SCAN": "3 Si at 2.36 to 2.37 Å and 1 As at 2.44 Å", "against": "the line of Si in the perfect crystal", "shift_eV": {"r²SCAN": 0.46, "HSE06": 0.47, "PBEsol": 0.41}, "agreement_between_methods": "The three methods agree on the sign. They span 0.06 eV, or 13% of their mean size.", "parts_in_r²SCAN_eV": {"initial_state": 0.5, "screening": -0.04}, "alignment_and_images_included_in_r²SCAN_eV": -0.03, "reference_sites_in_r²SCAN": [{"neighbours": "4 Si at 2.36 Å"}]}], "structure_in_r²SCAN": {"shape": "One As lies on a 4-fold site of Si, with 1 B at 2.19 Å and 3 Si at 2.44 Å. One B lies on a 4-fold site of Si, with 3 Si at 2.09 Å and 1 As at 2.19 Å. Those two atoms are 2.19 Å apart.", "largest_force_eV_per_Å": 0.01, "triplet_above_the_closed_shell_at_this_structure_and_k_point_eV": 1.06, "nearest_and_most_shifted_atoms": {"columns": "atom, x, y and z (Å from the defect's middle), and initial-state shift (eV; As 3d, B 1s and Si 2p) from its own site in the perfect crystal, or for one of the defect's own atoms from its reference", "rows": ["As1 0.633 -0.632 0.633 -0.37", "B2 -0.633 0.633 -0.632 +0.98", "Si3 -1.822 1.826 0.607 -0.04", "Si4 -1.822 -0.607 -1.826 -0.04", "Si5 0.609 1.824 -1.823 -0.04", "Si6 2.108 -2.105 -0.630 +0.50", "Si7 2.108 0.630 2.105 +0.50", "Si8 -0.628 -2.107 2.107 +0.49", "Si9 -3.277 0.600 -3.277 -0.07", "Si10 -3.277 3.277 -0.600 -0.07", "Si11 -0.600 3.277 -3.277 -0.07", "Si12 -3.283 -2.058 -0.625 -0.05", "Si13 -3.283 0.626 2.058 -0.05", "Si14 -0.623 -2.058 -3.284 -0.05", "Si15 -0.623 3.284 2.058 -0.05", "Si16 2.059 0.624 -3.284 -0.05", "Si17 3.461 -3.459 0.764 +0.11", "Si18 3.461 -0.764 3.459 +0.11", "Si19 0.766 -3.459 3.460 +0.11", "Si20 -4.676 1.970 -1.970 -0.09", "Si21 -1.968 1.970 -4.678 -0.09"]}, "references": {"As_Si(+1)": "One As lies on a 4-fold site of Si, with 4 Si at 2.42 Å.", "B_Si(-1)": "One B lies on a 4-fold site of Si, with 4 Si at 2.08 Å."}, "primitive_cell_Å": ["0.0000 2.7221 -2.7221", "-2.7221 -2.7221 0.0000", "0.0000 2.7221 2.7221"], "supercell_matrix": [[-3, -6, -3], [-3, 0, 3], [-3, 0, -3]], "nearest_image_Å": 16.3}, "run_times": ["r²SCAN relaxation in VASP, with core levels and a triplet's single point, 2 runs (216 atoms): 672 to 920 s each on 16 vCPUs (AMD EPYC).", "r²SCAN relaxation of the perfect cell in VASP, with core levels and Bader charges (216 atoms): 466 s on 16 vCPUs (AMD EPYC).", "r²SCAN relaxation in VASP, with core levels, a triplet's single point and Bader charges (216 atoms): 805 s on 16 vCPUs (AMD EPYC).", "r²SCAN single point in VASP, and its Bader charges in critic2 (216 atoms): 447 s on 16 vCPUs (Intel Xeon).", "r²SCAN single points without a core hole and with each, in VASP, from a semilocal warm-up, 4 runs (216 atoms): 488 to 1,054 s each on 16 vCPUs (AMD EPYC, Intel Xeon).", "HSE06 single point without a core hole, in VASP, from a semilocal warm-up, 4 runs (216 atoms): 886 to 1,365 s each on 16 vCPUs (AMD EPYC, Intel Xeon).", "HSE06 single point with a core hole, in VASP, from a semilocal warm-up, 6 runs (216 atoms): 870 to 1,416 s each on 16 vCPUs (AMD EPYC).", "PBEsol single points without a core hole and with each, in VASP, from a semilocal warm-up, 4 runs (216 atoms): 297 to 799 s each on 16 vCPUs (AMD EPYC).", "PBEsol single point without a core hole, in VASP, from a semilocal warm-up (216 atoms): 156 s on 16 vCPUs (AMD EPYC)."]}